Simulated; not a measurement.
{"formula": "FeRh6Pt5", "space_group": "Immm", "property": "orbital make-up of the electronic states", "method": {"name": "r²SCAN, with Löwdin's projections of the states", "program": "our DFT code", "known_error": "In our tests on 61 crystals, our DFT code and VASP agreed within 0.05 eV on a centre and 1 point on a share nine times in ten, but another choice of orbitals often changes a share by 10 to 60% of itself, and typically moves a centre by 0.1 eV, or by 0.3 for an early metal's d and 0.7 for a metal's p."}, "notes": ["Our DFT code projects the states on free atoms' orbitals, made orthogonal by Löwdin's method, and our own script averages over energy, so counts and shares are approximate.", "A shell's centre is the mean energy of the middle 80% of its filled states, over all its element's atoms, and its marks are the means around their 10% and 90% points. Its count includes its share of the bonds, so a formally empty shell has one too.", "Energies are from the Fermi level, and states are counted down to −12 eV. A shell may have gaps between its marks, so its centre is a mean and needn't be a level. Weight in a distant band can pull a mark far out, and the centre too.", "Densities of states are of both spins, and are converged to about 5%, except beside narrow peaks and in dips. Those at the Fermi level are averaged over about 0.1 eV, so beside a steep edge they take in its tail.", "The rest of the states lies in shells that aren't named, such as most elements' outer s, or in no orbital, as between the atoms. Most metals' empty p shells aren't projected on, so their neighbours' counts and shares take in part of that weight.", "These states are calculated without spin–orbit coupling, which would split Pt 5d.", "The remaining notes are on the crystal's structure and ground state.", "r²SCAN puts the magnetic metals Cr, Fe and Co too low in energy beside many of their compounds, so one that has been made can seem unstable, most of all where that element is among its competing phases.", "r²SCAN can give a metal moments that are too large, or that the real one lacks, and can choose the wrong order."], "structure": {"cell": {"a": 3.859, "b": 7.69, "c": 11.561}, "sites": [["Fe", "2a", 0, 0, 0], ["Rh", "4h", 0, 0.2594, 0.5], ["Rh", "8l", 0, 0.2454, 0.1652], ["Pt", "2d", 0.5, 0, 0.5], ["Pt", "4i", 0, 0, 0.3372], ["Pt", "4j", 0.5, 0, 0.1641]], "relaxed_in": "r²SCAN", "starting_structure": "a calculated one from the Alexandria database"}, "values": {"filled_shells": {"Fe 3d": {"electrons_per_atom": 6.4, "centre_eV": -3.74, "lower_mark_eV": -5.7, "upper_mark_eV": -1.1}, "Rh 4d": {"electrons_per_atom": 8.2, "centre_eV": -2.79, "lower_mark_eV": -5.7, "upper_mark_eV": -0.6}, "Pt 5d": {"electrons_per_atom": 8.9, "centre_eV": -3.84, "lower_mark_eV": -6.1, "upper_mark_eV": -1.0}}, "states_at_the_fermi_level_per_eV_per_atom": 1.24, "mean_states_per_eV_per_atom_in_ranges_from_the_fermi_level": {"−1.5 to 0 eV": 1.27, "−0.3 to 0 eV": 1.23, "0 to 0.3 eV": 1.22, "0 to 1.5 eV": 0.89}, "shares_at_the_fermi_level_percent": {"Rh 4d": 58, "Pt 5d": 33, "Fe 3d": 3, "the rest": 5}, "states_at_the_fermi_level_per_eV_per_atom_of_its_element": {"Fe 3d": 0.45, "Rh 4d": 1.44, "Pt 5d": 0.98}}, "ground_state": {"method": "r²SCAN", "program": "our DFT code", "energy_above_hull_meV_per_atom": 30, "magnetic_order": "antiferromagnetic"}, "notes_on_the_results": {"notes": ["Within 1.5 eV of the Fermi level the density of states, per eV and atom and averaged over about 0.1 eV, is highest (1.37) at −0.75 eV. Within 1.5 eV of the Fermi level it is lowest (0.40) at the upper end of that range."]}, "run_times": {"this_property": ["Our DFT code, r²SCAN single point with density of states (24 atoms, 135 k-points, 918-point k-mesh for the density of states, spin-polarised): 3.2 min on 16 vCPUs (AMD EPYC)."]}}